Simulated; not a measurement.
{"formula": "K4CaNp3O12", "space_group": "Im-3m", "property": "effective masses", "method": {"name": "r²SCAN without spin–orbit coupling or phonons, as the bare bands' conductivity masses, averaged over each edge's carriers at 300 K", "program": "The DFT code and BoltzTraP2 26.3.1"}, "notes": ["The distance to the next band is the least at one k-point, among the states within 0.1 eV of the edge.", "The moments are held in their order, which a real crystal may have lost at 300 K. Another order, even of nearly the same energy, can halve or double a heavy mass.", "Values are capped at 50 mₑ. A heavier mass is only rough, and the interpolation's noise can make it far too light.", "The calculated cell is nearly 8 copies of a smaller one. That folds the bands, so the next band can be the same one, brought from another wavevector.", "In reality an actinide's 5f bands are much changed by spin–orbit coupling and by correlation, which are left out, so the figures for any edge that is made of them are only a rough guide.", "The remaining notes are on the crystal's structure and ground state.", "A partly filled 5f shell has several states in r²SCAN, and a calculation can end in one that is up to 0.1 eV per atom above the lowest, with another gap and another ranking of the magnetic orders.", "The ground state's moments on neptunium are the spins alone, without the orbital moments that spin–orbit coupling brings. The real moments on neptunium, and their order, may be quite different, or they may vanish.", "r²SCAN puts the filled 5f levels of neptunium too high and the empty ones too low, so the real gap may be much wider than r²SCAN's, as it was by 1.5 to 2 eV in our tests of three dioxides.", "With spin–orbit coupling a gap in r²SCAN is usually too narrow, so it needn't be nearer the real one than the gap without.", "r²SCAN can choose the wrong magnetic order, or give one to a crystal that really has none."], "caution": "Some of these results are doubtful; see the notes after them.", "values": {"electron_mass_mₑ": 2.8, "electron_density_of_states_mass_mₑ": 5.3, "effective_density_of_conduction_states_at_300_K_per_cm3": 3.1e+20, "distance_to_the_next_conduction_band_of_its_spin_eV": 0.0, "hole_mass_mₑ": "over 50", "hole_density_of_states_mass_mₑ": 50, "effective_density_of_valence_states_at_300_K_per_cm3": 8.8e+21, "distance_to_the_next_valence_band_of_its_spin_eV": 0.0}, "structure": {"cell": {"a": 8.535}, "sites": [["K", "8c", 0.25, 0.25, 0.25], ["Ca", "2a", 0, 0, 0], ["Np", "6b", 0, 0.5, 0.5], ["O", "12d", 0.25, 0, 0.5], ["O", "12e", 0.2742, 0, 0]], "relaxed_in": "r²SCAN", "starting_structure": "a calculated one from the Alexandria database"}, "ground_state": {"method": "r²SCAN", "program": "dft", "energy_above_hull_meV_per_atom": 0, "magnetic_order": "antiferromagnetic"}, "notes_on_the_results": {"notes": ["Three bands of one spin meet at the conduction bottom, to within 5 meV.", "Holes: 8400 mₑ in all directions. Their density-of-states mass, with all bands and valleys, is 49.6 mₑ. Three bands of one spin meet at the edge, to within 5 meV.", "The gap of these bands, 1.72 eV, is well under HSE06's, 3.66, so their edges may be other states than the real ones, or have other shapes.", "The remaining notes are on the crystal's structure and ground state.", "The ground state's band edges weren't searched for again with spin–orbit coupling, so its gap with that may be too wide."], "on_the_method": {"known_error": "We have no test on magnets or on bands as narrow as its holes', whose masses depend strongly on the functional, and whose real carriers often hop as small polarons."}}, "run_times": {"this_property": ["r²SCAN single point with band energies, 8 runs (40 atoms, 54 k-points, spin-polarised): from 39 s (bands at 1 k-point) to 7.1 min (bands at 160 k-points) on 16 vCPUs, summing to 26 min.", "BoltzTraP2, band interpolation and Boltzmann transport (40 atoms, 24 bands, 65 irreducible k-points): 5 s on 4 vCPUs (Intel Xeon).", "Together these used 7.0 vCPU-hours."]}}